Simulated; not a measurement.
{"formula": "Sc3C4", "space_group": "P4/mnc", "property": "phonon spectrum", "method": {"name": "harmonic phonons by finite displacements in r²SCAN", "program": "The DFT code for the forces and phonopy 4.13 for the interpolation, with our own scripts for the force constants and sums", "known_error": "In our tests on crystals that r²SCAN makes metals without moments, the entropy at 298 K was typically 2% from the measured one and at worst 13% too low (13 crystals), the highest optical frequency at Γ, without any longitudinal shift, typically 4% and at worst 14% (14), and the zone's boundary wasn't tested."}, "notes": ["The force constants are from frozen waves at 6 distinct wavevectors, on a superlattice that is at least 15 Å across. The softest waves were calculated again with more k-points.", "The electrons are smeared by 0.15 eV, which weakens any anomaly that comes from the Fermi surface.", "The sums over the modes are given whether or not the crystal survives to each temperature, and leave out anharmonicity, thermal expansion and the electrons' part.", "The k-points can move a metal's low modes far: in our tests a denser mesh raised one by half in one metal, and made a large imaginary one real in another.", "An instability that the Fermi surface causes between the calculated wavevectors could be missed, as could a weak one to a uniform strain.", "The Debye temperature is that of a Debye spectrum with the same mean frequency, and can lie far from the usual one, which rests on the sound waves.", "The dispersion's lines are in the reciprocal axes of the conventional cell, and run from Γ up to the wave that doubles the primitive cell. A point with * is interpolated, which is least sure for the lowest branches, and can make a real mode imaginary. Only the lowest and the highest modes are listed, and … stands for the rest."], "structure": {"cell": {"a": 7.502, "c": 15.034}, "sites": [["Sc", "2a", 0, 0, 0], ["Sc", "4e", 0, 0, 0.3123], ["Sc", "8h", 0.1985, 0.4032, 0], ["Sc", "16i", 0.1, 0.7127, 0.1434], ["C", "4e", 0, 0, 0.1569], ["C", "4e", 0, 0, 0.4574], ["C", "8g", 0.3502, 0.8502, 0.25], ["C", "8h", 0.1063, 0.6966, 0], ["C", "16i", 0.0975, 0.3071, 0.3322]], "relaxed_in": "r²SCAN", "starting_structure": "a calculated one from the Materials Project"}, "values": {"has_imaginary_modes": false, "highest_frequency_cm-1": 1721, "optical_frequencies_at_gamma_cm-1": [82, 82, 116, 116, 135, 141, 141, 160, 164, 168, 168, 170, 170, 171, 172, 176, 176, 177, 185, 185, 187, 189, 189, 191, 195, 197, 199, 199, 200, 201, 201, 202, 205, 205, 207, 207, 210, 213, 215, 215, 215, 217, 219, 219, 223, 226, 227, 227, 230, 230, 232, 232, 235, 235, 237, 240, 243, 243, 246, 247, 247, 248, 251, 254, 257, 257, 267, 267, 269, 273, 277, 278, 278, 280, 283, 287, 287, 289, 289, 289, 305, 306, 306, 317, 319, 321, 322, 322, 323, 331, 332, 332, 333, 341, 341, 344, 344, 349, 349, 349, 350, 350, 357, 359, 359, 361, 361, 371, 374, 374, 378, 379, 381, 386, 386, 386, 390, 390, 390, 404, 404, 409, 409, 409, 418, 421, 421, 425, 426, 428, 428, 430, 437, 437, 439, 439, 441, 441, 443, 446, 447, 447, 461, 464, 467, 468, 492, 492, 496, 497, 497, 501, 501, 503, 503, 530, 530, 543, 543, 545, 548, 548, 549, 570, 570, 578, 578, 579, 579, 584, 590, 590, 590, 591, 593, 596, 596, 598, 599, 606, 610, 622, 634, 639, 639, 648, 650, 650, 669, 1082, 1082, 1084, 1084, 1084, 1085, 1088, 1093, 1628, 1631, 1635, 1642, 1642, 1642, 1642, 1689, 1694, 1721], "frequencies_at_zone_boundary_cm-1": {"Z": [48, 48, 48, 48, 93, 93, 136, 136, 136, 136, 166, 166, 166, 166, 166, 166, 166, 166, 175, 175, 179, 179, 179, 179, 194, 194, 194, 194, 199, 199, 201, 201, 205, 205, 205, 205, 205, 205, 208, 208, 217, 217, 217, 217, 218, 218, 220, 220, 226, 226, 228, 228, 228, 228, 231, 231, 233, 233, 237, 237, 237, 237, 255, 255, 255, 255, 256, 256, 266, 266, 271, 271, 271, 271, 278, 278, 281, 281, 289, 289, 298, 298, 298, 298, 304, 304, 307, 307, 315, 315, 329, 329, 329, 329, 331, 331, 343, 343, 343, 343, 349, 349, 349, 349, 357, 357, 362, 362, 362, 362, 372, 372, 379, 379, 379, 379, 387, 387, 388, 388, 388, 388, 406, 406, 406, 406, 412, 412, 426, 426, 426, 426, 426, 426, 432, 432, 442, 442, 442, 442, 444, 444, 444, 444, 450, 450, 467, 467, 487, 487, 493, 493, 493, 493, 503, 503, 503, 503, 530, 530, 542, 542, 546, 546, 546, 546, 573, 573, 578, 578, 578, 578, 588, 588, 590, 590, 593, 593, 593, 593, 599, 599, 610, 610, 629, 629, 645, 645, 645, 645, 657, 657, 1083, 1083, 1083, 1083, 1084, 1084, 1091, 1091, 1631, 1631, 1642, 1642, 1642, 1642, 1655, 1655, 1715, 1715], "X": [96, 96, 114, 114, 122, 122, 137, 137, 153, 153, 155, 155, 157, 157, 163, 163, 168, 168, 176, 176, 183, 183, 189, 189, 190, 190, 197, 197, 198, 198, 201, 201, 202, 202, 205, 205, 205, 205, 209, 209, 214, 214, 217, 217, 219, 219, 222, 222, 222, 222, 226, 226, 230, 230, 232, 232, 237, 237, 240, 240, 241, 241, 248, 248, 253, 253, 255, 255, 261, 261, 266, 266, 268, 268, 275, 275, 279, 279, 287, 287, 288, 288, 296, 296, 306, 306, 311, 311, 318, 318, 321, 321, 331, 331, 341, 341, 345, 345, 351, 351, 351, 351, 364, 364, 366, 366, 378, 378, 381, 381, 384, 384, 388, 388, 389, 389, 390, 390, 395, 395, 399, 399, 400, 400, 409, 409, 411, 411, 416, 416, 424, 424, 429, 429, 435, 435, 444, 444, 447, 447, 448, 448, 450, 450, 461, 461, 467, 467, 488, 488, 489, 489, 492, 492, 497, 497, 505, 505, 512, 512, 539, 539, 547, 547, 551, 551, 575, 575, 582, 582, 583, 583, 585, 585, 592, 592, 593, 593, 598, 598, 603, 603, 605, 605, 621, 621, 640, 640, 652, 652, 664, 664, 1082, 1082, 1084, 1084, 1085, 1085, 1090, 1090, 1633, 1633, 1639, 1639, 1643, 1643, 1667, 1667, 1696, 1696], "R": [111, 111, 113, 113, 119, 119, 126, 126, 151, 151, 157, 157, 160, 160, 167, 167, 175, 175, 176, 176, 181, 181, 188, 188, 191, 191, 193, 193, 196, 196, 199, 199, 201, 201, 203, 203, 207, 207, 208, 208, 212, 212, 217, 217, 219, 219, 220, 220, 221, 221, 225, 225, 230, 230, 232, 232, 234, 234, 241, 241, 244, 244, 249, 249, 254, 254, 254, 254, 257, 257, 269, 269, 269, 269, 275, 275, 282, 282, 289, 289, 292, 292, 295, 295, 310, 310, 312, 312, 312, 312, 319, 319, 322, 322, 341, 341, 344, 344, 351, 351, 355, 355, 365, 365, 366, 366, 377, 377, 381, 381, 385, 385, 388, 388, 388, 388, 389, 389, 396, 396, 399, 399, 399, 399, 410, 410, 411, 411, 414, 414, 425, 425, 430, 430, 434, 434, 444, 444, 447, 447, 448, 448, 450, 450, 457, 457, 471, 471, 488, 488, 491, 491, 494, 494, 496, 496, 506, 506, 507, 507, 540, 540, 544, 544, 551, 551, 578, 578, 582, 582, 584, 584, 586, 586, 588, 588, 596, 596, 596, 596, 601, 601, 605, 605, 623, 623, 645, 645, 655, 655, 656, 656, 1082, 1082, 1083, 1083, 1087, 1087, 1088, 1088, 1633, 1633, 1639, 1639, 1642, 1642, 1668, 1668, 1696, 1696], "M": [126, 126, 132, 132, 138, 138, 146, 146, 152, 152, 153, 153, 163, 163, 170, 170, 173, 173, 174, 174, 175, 175, 175, 175, 177, 177, 191, 191, 191, 191, 198, 198, 205, 205, 205, 205, 206, 206, 207, 207, 218, 218, 222, 222, 227, 227, 227, 227, 229, 229, 231, 231, 236, 236, 238, 238, 240, 240, 240, 240, 246, 246, 247, 247, 250, 250, 260, 260, 264, 264, 264, 264, 267, 267, 280, 280, 282, 282, 286, 286, 292, 292, 294, 294, 299, 299, 302, 302, 308, 308, 319, 319, 333, 333, 339, 339, 340, 340, 342, 342, 344, 344, 370, 370, 375, 375, 376, 376, 376, 376, 377, 377, 381, 381, 383, 383, 389, 389, 394, 394, 409, 409, 412, 412, 415, 415, 418, 418, 420, 420, 426, 426, 429, 429, 430, 430, 439, 439, 444, 444, 451, 451, 469, 469, 469, 469, 469, 469, 470, 470, 495, 495, 498, 498, 504, 504, 507, 507, 507, 507, 542, 542, 543, 543, 548, 548, 573, 573, 584, 584, 584, 584, 585, 585, 594, 594, 595, 595, 596, 596, 600, 600, 610, 610, 616, 616, 644, 644, 655, 655, 666, 666, 1082, 1082, 1083, 1083, 1087, 1087, 1087, 1087, 1626, 1626, 1652, 1652, 1653, 1653, 1654, 1654, 1689, 1689], "A": [132, 132, 132, 132, 141, 141, 150, 150, 155, 155, 155, 155, 156, 156, 168, 168, 170, 170, 170, 170, 170, 170, 174, 174, 187, 187, 187, 187, 189, 189, 199, 199, 204, 204, 210, 210, 211, 211, 211, 211, 219, 219, 222, 222, 222, 222, 226, 226, 231, 231, 231, 231, 233, 233, 237, 237, 243, 243, 243, 243, 245, 245, 246, 246, 250, 250, 250, 250, 258, 258, 258, 258, 278, 278, 281, 281, 281, 281, 284, 284, 294, 294, 297, 297, 297, 297, 301, 301, 301, 301, 331, 331, 333, 333, 333, 333, 340, 340, 341, 341, 348, 348, 372, 372, 372, 372, 376, 376, 377, 377, 377, 377, 380, 380, 382, 382, 391, 391, 391, 391, 408, 408, 414, 414, 416, 416, 420, 420, 420, 420, 422, 422, 428, 428, 435, 435, 435, 435, 449, 449, 449, 449, 467, 467, 470, 470, 470, 470, 471, 471, 496, 496, 496, 496, 506, 506, 506, 506, 510, 510, 541, 541, 543, 543, 543, 543, 578, 578, 582, 582, 586, 586, 588, 588, 588, 588, 596, 596, 596, 596, 602, 602, 603, 603, 622, 622, 653, 653, 656, 656, 656, 656, 1084, 1084, 1085, 1085, 1085, 1085, 1086, 1086, 1628, 1628, 1652, 1652, 1653, 1653, 1653, 1653, 1689, 1689]}, "dispersion_cm-1": {"(ζ, 0, 0)": {"ζ = 0": [0, 0, 0, 82, 82, 116, 116, 135, 141, 141, 160, 164, 168, 168, 170, 170, 171, 172, 176, 176, 177, 185, 185, 187, "…", 1642, 1642, 1642, 1642, 1689, 1694, 1721], "ζ = 1/4*": [49, 61, 95, 101, 109, 115, 129, 134, 139, 149, 154, 156, 163, 164, 165, "…", 1643, 1649, 1686, 1688, 1713], "ζ = 1/2": [96, 96, 114, 114, 122, 122, 137, 137, 153, 153, 155, 155, 157, 157, 163, 163, 168, 168, 176, 176, 183, 183, 189, 189, 190, 190, 197, 197, 198, 198, "…", 1633, 1633, 1639, 1639, 1643, 1643, 1667, 1667, 1696, 1696]}, "(ζ, ζ, 0)": {"ζ = 0": [0, 0, 0, 82, 82, 116, 116, 135, 141, 141, 160, 164, 168, 168, 170, 170, 171, 172, 176, 176, 177, 185, 185, 187, "…", 1642, 1642, 1642, 1642, 1689, 1694, 1721], "ζ = 1/4*": [69, 85, 113, 116, 128, 128, 134, 140, 144, 150, 154, 158, 160, 163, 164, 165, "…", 1647, 1649, 1679, 1687, 1706], "ζ = 1/2": [126, 126, 132, 132, 138, 138, 146, 146, 152, 152, 153, 153, 163, 163, 170, 170, 173, 173, 174, 174, 175, 175, 175, 175, 177, 177, 191, 191, 191, 191, "…", 1626, 1626, 1652, 1652, 1653, 1653, 1654, 1654, 1689, 1689]}, "(0, 0, ζ)": {"ζ = 0": [0, 0, 0, 82, 82, 116, 116, 135, 141, 141, 160, 164, 168, 168, 170, 170, 171, 172, 176, 176, 177, 185, 185, 187, "…", 1642, 1642, 1642, 1642, 1689, 1694, 1721], "ζ = 1/4*": [24, 24, 49, 70, 70, 124, 125, 125, 141, 141, 161, 165, 165, 165, 169, 170, 170, 173, 177, 177, 177, 178, "…", 1642, 1642, 1642, 1642, 1674, 1706, 1720], "ζ = 1/2": [48, 48, 48, 48, 93, 93, 136, 136, 136, 136, 166, 166, 166, 166, 166, 166, 166, 166, 175, 175, 179, 179, 179, 179, 194, 194, 194, 194, 199, 199, 201, 201, 205, 205, 205, 205, 205, 205, 208, 208, 217, 217, 217, 217, "…", 1091, 1091, 1631, 1631, 1642, 1642, 1642, 1642, 1655, 1655, 1715, 1715]}}, "density_of_states": {"bin_width_cm-1": 100, "percent_of_modes": [1, 14, 25, 18, 17, 12, 5, 0, 0, 0, 4, 0, 0, 0, 0, 0, 4, 0]}, "mean_frequency_cm-1": 442, "mean_frequency_by_element_cm-1": {"Sc": 249, "C": 587}, "debye_temperature_of_the_mean_frequency_K": 848, "widest_gap_cm-1": 533, "branch_groups": [{"branches": 160, "range_cm-1": [0, 530], "kinetic_energy_percent": {"Sc": 56, "C": 44}}, {"branches": 6, "range_cm-1": [539, 551], "kinetic_energy_percent": {"C": 93}}, {"branches": 26, "range_cm-1": [570, 669], "kinetic_energy_percent": {"C": 97}}, {"branches": 8, "range_cm-1": [1082, 1093], "kinetic_energy_percent": {"C": 100}}, {"branches": 10, "range_cm-1": [1626, 1721], "kinetic_energy_percent": {"C": 100}}], "zero_point_energy_meV_per_atom": 82.3, "vibrational_free_energy_meV_per_atom": {"50 K": 82, "100 K": 82, "200 K": 75, "298 K": 62, "600 K": -11, "1000 K": -162}, "vibrational_entropy_J_per_K_mol_atoms": {"50 K": 0.4, "100 K": 2.6, "200 K": 9.5, "298 K": 15.9, "600 K": 30.1, "1000 K": 41.9}, "isochoric_heat_capacity_J_per_K_mol_atoms": {"50 K": 1.2, "100 K": 6.0, "200 K": 13.9, "298 K": 17.9, "600 K": 22.2, "1000 K": 23.8}, "isochoric_specific_heat_at_298_K_J_per_g_K": 0.685, "mean_on_site_force_constant_N_per_m": {"Sc": 183, "C": 346}, "rms_displacement_along_one_axis_at_298_K_Å": {"Sc": 0.064, "C": 0.076}, "rms_displacement_along_one_axis_at_0_K_Å": {"Sc": 0.041, "C": 0.057}, "rms_displacement_by_axis_at_298_K_Å": {"Sc": {"c": 0.065, "perpendicular to c": 0.064}, "C": {"c": 0.08, "perpendicular to c": 0.073}}}, "ground_state": {"method": "r²SCAN", "program": "dft", "energy_above_hull_meV_per_atom": 0, "magnetic_order": "none"}, "notes_on_the_results": {"notes": ["The zone's boundary is listed only where a wave doubles the cell. The softest mode there has 74% of its kinetic energy on Sc and 26% on C, and moves the atoms mostly perpendicular to c."]}, "run_times": {"this_property": ["r²SCAN single point, 134 runs: from 50 s (70 atoms, 64 k-points) to 8.6 min (140 atoms, 32 k-points) on 16 vCPUs, summing to 10 h.", "r²SCAN single point, 14 runs (140 atoms, 128 k-points): 9.2 to 12 min each on 32 vCPUs (AMD EPYC), summing to 2.4 h.", "phonopy, phonon spectrum and thermal properties from given force constants (70 atoms): 4 s on 4 vCPUs (Intel Xeon).", "phonopy, phonon density of states from given force constants (70 atoms): 2 s on 4 vCPUs (Intel Xeon).", "phonopy, phonon dispersion from given force constants (70 atoms): 2 s on 4 vCPUs (Intel Xeon).", "Together these used 239 vCPU-hours."]}}